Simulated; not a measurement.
{"formula": "HfN", "space_group": "Fm-3m", "property": "relaxed structure and ground state", "method": {"name": "PBE", "program": "VASP 6.6.1", "in_general": "The crystal is relaxed with density functional theory in VASP, a plane-wave PAW code, using PBE, a GGA functional, with spin. DFT starts from a learned potential's guess (PET-MAD or PET-OMat) where that lies near the starting structure, and from the starting structure too where the guess goes far. A few collinear magnetic orders are tried wherever a moment survives, and the relaxation keeps the starting symmetry unless such an order lowers it. All this is at 0 K, for perfectly ordered crystals, without zero-point energy, spin–orbit coupling, a Hubbard U or long-range dispersion forces. VASP gives the energies, forces and stresses, and our own optimiser moves the atoms and the cell, with the stress corrected for the finite cutoff."}, "values": {"volume_Å3_per_atom": 11.76, "density_g_per_cm3": 13.59, "formation_energy_eV_per_atom": -1.676, "band_gap_eV": 0.0, "magnetic_order": "none"}, "structure": {"cell": {"a": 4.548}, "sites": [["Hf", "4a", 0, 0, 0], ["N", "4b", 0.5, 0.5, 0.5]], "relaxed_in": "PBE", "starting_structure": "a measured one from the Crystallography Open Database", "before_relaxation": {"space_group": "Fm-3m", "cell": {"a": 4.518}, "sites": [["Hf", "4a", 0, 0, 0], ["N", "4b", 0.5, 0.5, 0.5]]}}, "measured": ["Measured at an unlisted temperature: a = 4.518 Å (Rudy, Metallurgical Transactions 1, 1249, 1970; COD 1539063). The relaxed volume is 2.0% larger."], "notes_on_the_results": {"notes": ["Relaxed HfN: space group Fm-3m, 2 atoms in the primitive cell, 11.76 Å³ per atom, 13.59 g/cm³", "Neighbours: Hf has 6 N at 2.27 Å and 12 Hf at 3.22 Å [HfN₆ octahedron]. N has 6 Hf at 2.27 Å.", "Formation energy: −1.676 eV per atom, from hcp Hf (space group P6_3/mmc) and N₂ molecules.", "Magnetism: no moments. No lower state came from starting with parallel spins.", "Band gap (PBE): none, so it is a metal. The density of states at the Fermi level, averaged over about 0.1 eV, is 0.31 per eV per atom."]}, "run_times": {"this_calculation": ["VASP, PBE single point, 3 runs (2 atoms, light settings): from 8 s (6×6×6 k-mesh, spin-polarised) to 12 s (12×12×12 k-mesh, spin-polarised) on 16 vCPUs, summing to 30 s.", "The learned potential PET-OMat, finite-difference Hessian to precondition DFT's relaxation, 2 runs (2 atoms): 7 s each on 4 vCPUs (AMD EPYC).", "VASP, PBE relaxation, 2 runs (2 atoms, 2 steps): 11 s (2,000 k-points) and 17 s (17×17×17 k-mesh) on 16 vCPUs (AMD EPYC).", "VASP, PBE single point with band energies (2 atoms, 12×12×12 k-mesh, bands at 145 k-points): 10 s on 16 vCPUs (AMD EPYC).", "Together these used 19 vCPU-minutes."]}}